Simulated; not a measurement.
{"formula": "Al3CrO6", "space_group": "Pc", "property": "dielectric response", "method": {"name": "r²SCAN+U (U = 1 eV on Cr) finite displacements for the vibrations and the Born charges, by forces and Berry phases, and HSE06 perturbation theory for the electronic permittivity, at 0 K, in its magnetic order", "program": "dft", "known_error": "In our tests of this method on magnetic insulators in which HSE06 gave a value, most of them with a U, the electronic permittivity was typically 5% from the measured one (12 crystals, whose mean errors reached 10%), and the static one typically 7% (15, many measured at room temperature, whose mean errors reached 21%)."}, "notes": ["Perturbation theory here doesn't take r²SCAN with spin, so the electronic permittivity is HSE06's, on the same structure.", "The indices and the reflectance, at normal incidence, hold well below the gap and above the vibrations, and the polarisability is by Clausius and Mossotti's relation. A single permittivity is a mean over directions, and the single index and the reflectance follow from the mean electronic permittivity. The principal indices are listed lowest first, and the birefringence is their spread.", "Tensors have x along a and y in the plane of a and b, and a Born tensor is that of the atom at its site's listed position, with a row for each direction of the field. An element's sites are numbered in the structure's order.", "The listed frequencies are harmonic, at Γ and transverse, with each degenerate set given once. Stability away from Γ wasn't calculated.", "The static permittivity is for a cell that keeps its shape, so it leaves out any part from a piezoelectric strain.", "The remaining notes are on the crystal's structure and ground state.", "In our tests on oxides, the gap in r²SCAN with a U missed measured ones by 0.5 eV on average, and was about as often too wide as too narrow.", "r²SCAN+U can choose the wrong magnetic order, or give one to a crystal that really has none."], "values": {"static_permittivity": 10.1, "electronic_permittivity": 3.56, "ionic_permittivity": 6.52, "refractive_index": 1.89, "principal_refractive_indices": [1.877, 1.878, 1.903], "birefringence": 0.026, "reflectance_below_the_gap": 0.094, "electronic_polarisability_Å3_per_formula_unit": 9.69, "static_permittivity_tensor": [[10.6, 0, -0.8], [0, 9.47, 0], [-0.8, 0, 10.2]], "electronic_permittivity_tensor": [[3.52, 0, 0], [0, 3.53, 0], [0, 0, 3.62]], "born_charges_e": [{"site": "Al1", "mean": 2.99, "tensor": [[3.23, -0.03, 0.05], [0.11, 2.7, -0.08], [0.01, -0.03, 3.03]]}, {"site": "Al2", "mean": 3.18, "tensor": [[3.3, -0.24, -0.03], [0.25, 3.3, 0.3], [-0.04, -0.16, 2.93]]}, {"site": "Al3", "mean": 3.04, "tensor": [[2.75, -0.07, 0.01], [-0.04, 3.37, 0.22], [0.04, -0.05, 3.0]]}, {"site": "Cr", "mean": 2.98, "tensor": [[2.9, 0, 0], [0.01, 2.85, 0.01], [0.01, -0.29, 3.18]]}, {"site": "O1", "mean": -2.08, "tensor": [[-1.99, -0.39, 0.06], [-0.27, -2.09, 0.1], [0.04, 0.07, -2.16]]}, {"site": "O2", "mean": -2.04, "tensor": [[-2.54, 0.17, -0.3], [0.17, -2.07, -0.04], [-0.17, 0.09, -1.51]]}, {"site": "O3", "mean": -2.03, "tensor": [[-1.81, 0.49, 0.12], [0.47, -2.24, -0.1], [0.08, -0.25, -2.05]]}, {"site": "O4", "mean": -2.01, "tensor": [[-1.46, 0.28, 0.19], [0.21, -1.73, -0.04], [0.14, -0.13, -2.83]]}, {"site": "O5", "mean": -2.01, "tensor": [[-2.24, -0.2, -0.08], [-0.19, -2.27, 0.06], [0.01, 0.14, -1.53]]}, {"site": "O6", "mean": -2.01, "tensor": [[-2.14, -0.5, -0.02], [-0.39, -1.82, 0.09], [-0.11, 0.05, -2.07]]}], "infrared_active_frequencies_cm-1": [204, 230, 258, 284, 291, 296, 314, 333, 341, 341, 353, 360, 360, 372, 379, 382, 390, 394, 402, 405, 416, 417, 428, 430, 437, 440, 472, 483, 488, 507, 507, 507, 528, 544, 552, 556, 556, 557, 570, 577, 586, 606, 612, 616, 628, 630, 633, 644, 659, 687, 704, 706, 729, 737, 741, 748, 778], "permittivity_that_each_adds": [0.01, 0.0, 0.01, 0.02, 0.0, 0.01, 0.01, 0.01, 0.07, 0.04, 0.01, 0.01, 0.01, 0.0, 0.17, 0.02, 0.29, 0.44, 0.74, 0.02, 0.12, 0.15, 0.35, 0.03, 0.32, 0.07, 0.21, 0.06, 0.05, 0.0, 0.01, 0.17, 0.27, 0.14, 0.12, 0.43, 0.82, 0.11, 0.53, 0.18, 0.19, 0.1, 0.04, 0.0, 0.03, 0.05, 0.07, 0.01, 0.0, 0.0, 0.0, 0.0, 0.01, 0.0, 0.0, 0.01, 0.0], "other_optical_frequencies_cm-1": [], "highest_polar_longitudinal_frequency_cm-1": 866}, "structure": {"cell": {"a": 5.186, "b": 4.821, "c": 7.096, "beta": 95.73}, "sites": [["Al", "2a", 0, 0.0016, 0], ["Al", "2a", 0.09, 0.4976, 0.7058], ["Al", "2a", 0.4932, 0.4983, 0.5025], ["Cr", "2a", 0.595, 0.0019, 0.2031], ["O", "2a", 0.141, 0.3429, 0.9496], ["O", "2a", 0.2842, 0.1994, 0.5972], ["O", "2a", 0.442, 0.3623, 0.2573], ["O", "2a", 0.6478, 0.1643, 0.9551], ["O", "2a", 0.7945, 0.3099, 0.599], ["O", "2a", 0.9555, 0.154, 0.2581]], "relaxed_in": "r²SCAN+U (U = 1 eV on Cr)", "starting_structure": "a calculated one from the Materials Project"}, "ground_state": {"method": "r²SCAN+U", "program": "dft", "energy_above_hull_meV_per_atom": 17, "magnetic_order": "antiferromagnetic"}, "notes_on_the_results": {"notes": ["Of the 6.52 that the ions add to the mean permittivity, 0.82 comes from the vibration at 556 cm⁻¹ (kinetic energy 85% O and 13% Al), 0.74 from that at 402 cm⁻¹ (47% O and 46% Al) and 0.53 from that at 570 cm⁻¹ (76% O and 18% Al). The lowest vibration that adds 0.1 or more is at 379 cm⁻¹ (58% O and 40% Al), and adds 0.17. The polar vibrations' mean frequency, weighted by what each adds and taken over inverse squares, is 469 cm⁻¹.", "The lowest optical vibration's kinetic energy is 37% Al, 33% O and 30% Cr, and the highest one's 79% O and 20% Al.", "For comparison, the crystal was relaxed again and calculated wholly in PBEsol, with a U of 2.8 eV on Cr. Its volume there is 0.4% larger. Its gap on the k-mesh is then 3.28 eV. That gives a mean electronic permittivity of 4.00 and a static one of 10.6, with the lowest vibration at 197 cm⁻¹. That relaxation, and any run in PBEsol with phonons or Berry phases, count in this record's times, but not in its values."]}, "run_times": {"this_property": ["r²SCAN+U finite-difference Γ-point phonons with their ground state (40 atoms, 32 k-points, spin-polarised): 13 min on 16 vCPUs (AMD EPYC).", "r²SCAN+U single point with Berry-phase polarisation, 61 runs (40 atoms, 4×4×4 k-mesh, spin-polarised): 28 to 69 s each on 16 vCPUs (AMD EPYC), summing to 53 min.", "HSE06 single point (40 atoms, 8 k-points, spin-polarised): 36 s on 16 vCPUs (AMD EPYC).", "HSE06 DFPT permittivity and Born charges with their ground state (40 atoms, 8 k-points, further k-points of its own for the field's response, spin-polarised): 6.3 min on 16 vCPUs (AMD EPYC).", "PBEsol+U single point, 2 runs (40 atoms, spin-polarised): 11 s (32 k-points) and 23 s (120 k-points) on 16 vCPUs (AMD EPYC).", "PBEsol+U relaxation (40 atoms, 32 k-points, spin-polarised, 5 steps): 20 s on 16 vCPUs (AMD EPYC).", "PBEsol+U single point with band energies, 2 runs (40 atoms, 120 k-points, spin-polarised): 32 s (bands at 14 k-points) and 52 s (bands at 62 k-points) on 16 vCPUs (AMD EPYC).", "PBEsol+U DFPT Γ-point phonons, permittivity and Born charges with their ground state (40 atoms, 32 k-points, further k-points of its own for the field's response, spin-polarised): 2.8 min on 16 vCPUs (AMD EPYC).", "Together these used 21 vCPU-hours."]}}